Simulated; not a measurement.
{"formula": "Ba3O", "space_group": "Cmme", "property": "thermal expansion", "method": {"name": "harmonic phonons by finite displacements in r²SCAN+rVV10", "program": "Our DFT code for the forces and phonopy 4.13 for the interpolation, with our own scripts for the force constants and sums", "known_error": "In our tests of r²SCAN, 11 of 136 crystals with a measured structure had an imaginary mode, and in 7 crystals whose lowest mode was at 20i to 73i cm⁻¹, VASP's lay within 9 cm⁻¹ of it."}, "notes": ["The electrons are smeared by 0.15 eV, which weakens any anomaly that comes from the Fermi surface.", "The k-points can move a metal's low modes far: in our tests a denser mesh raised one by half in one metal, and made a large imaginary one real in another.", "The spectrum is that of this magnetic state, and weak moments that the real metal lacks could hide an instability.", "Wavevectors q are in the reciprocal axes of the conventional cell.", "The remaining notes are on the crystal's structure and ground state.", "r²SCAN+rVV10 can give a metal moments that are too large, or that the real one lacks, and can choose the wrong order."], "caution": "The crystal's structure or ground state is in some doubt; see the notes after the results.", "structure": {"cell": {"a": 6.363, "b": 20.355, "c": 6.657}, "sites": [["Ba", "4g", 0, 0.25, 0.2515], ["Ba", "8m", 0, 0.067, 0.7995], ["O", "4a", 0.25, 0, 0]], "relaxed_in": "r²SCAN+rVV10", "starting_structure": "a calculated one, made by putting other elements into a structure from the Materials Project or the Crystallography Open Database and relaxing it with the learned potential PET-OMat"}, "values": {"mean_linear_expansion_at_300_K_1e-6_per_K": null}, "ground_state": {"method": "r²SCAN+rVV10", "program": "our DFT code", "energy_above_hull_meV_per_atom": 37, "magnetic_order": "ferromagnetic", "kind_of_order_is_decided_in_this_method": false}, "notes_on_the_results": {"notes": ["No expansion was calculated, since the quasi-harmonic approximation needs every phonon to be real.", "There are imaginary modes at 1 of the 6 wavevectors that were calculated. The lowest calculated mode is 20i cm⁻¹ at q = (1/2, 1/2, 1/2). It has 100% of its kinetic energy on Ba. Ba moves furthest. So in r²SCAN the crystal would distort at 0 K, but that functional can invent such a mode in a magnetic metal. In our test it gave a stable ferromagnet (hcp Co) a mode of about 250i cm⁻¹ in two codes, where PBEsol has a real one at 266 cm⁻¹.", "The remaining notes are on the crystal's structure and ground state.", "The magnetic order is undecided, since a rougher run with opposed spins, which are slight within the atomic spheres, ended near or below parallel spins and wasn't followed up."]}, "run_times": {"this_property": ["Our DFT code, r²SCAN+rVV10 single point, 48 runs (spin-polarised): from 3.2 min (8 atoms, 256 k-points) to 27 min (16 atoms, 256 k-points) on 16 vCPUs, summing to 8.7 h.", "phonopy, phonon spectrum and thermal properties from given force constants (8 atoms): 2 s on 4 vCPUs (AMD EPYC).", "phonopy, phonon density of states from given force constants (8 atoms): 1 s on 4 vCPUs (AMD EPYC).", "Together these used 139 vCPU-hours."]}}